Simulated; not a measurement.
{"formula": "CaRh2Ge2", "space_group": "P4/nmm", "property": "optical response and colour of a metal", "method": {"name": "r²SCAN", "program": "dft", "known_error": "In our tests on 21 metals, its reflectance near 633 nm missed the measured one by 4 percentage points in the median, but by 19 to 28 in copper, TiN and AuAl₂, and in an earlier test by 38 in VN."}, "notes": ["The spectrum is that of independent particles, without local fields or spin–orbit coupling. The free electrons' damping isn't calculated, but taken as 0.1 eV. The transitions between bands are smeared by 0.1 eV, and their lifetimes, which would smooth peaks and dips, are left out.", "A reflectance is a flat surface's at normal incidence, and the colour is that of its mirror reflection in daylight. They and ε are means over polarisations. The film is free-standing and has that mean ε, and the sunlight is AM1.5G. The sphere is far smaller than the wavelength, and a value for a range is a mean over photon energy.", "The lowest plasmon is taken as the first energy at which ε₁ rises through zero with an ε₂ under 2, or under 5 if that zero is sharp. The strongest peak of energy loss can lie far higher. Over 8 eV ε₁ often grazes zero, so the plasmon can be many eV wide, and another zero could have counted. Its energy hasn't been tested against measurement."], "caution": "The crystal's structure or ground state is in some doubt; see the notes after the results.", "structure": {"origin_choice": 2, "cell": {"a": 4.206, "c": 10.067}, "sites": [["Ca", "2c", 0.25, 0.25, 0.2504], ["Rh", "2a", 0.75, 0.25, 0], ["Rh", "2c", 0.25, 0.25, 0.6289], ["Ge", "2b", 0.75, 0.25, 0.5], ["Ge", "2c", 0.25, 0.25, 0.8733]], "relaxed_in": "r²SCAN", "starting_structure": "a calculated one from the Alexandria database"}, "values": {"unscreened_plasma_energy_of_free_electrons_eV": 4.04, "least_unscreened_plasma_energy_over_polarisations_eV": 2.35, "polarisation_of_plasmon_and_onset": "across c", "lowest_plasmon_eV": 14.98, "interband_onset_eV": null, "reflectance_percent": {"450 nm": 49, "550 nm": 54, "633 nm": 66, "650 nm": 67}, "permittivity_at_633_nm": {"ε1": -9.7, "ε2": 13}, "interband_ε2": {"0.5 eV": 87, "0.75 eV": 57, "1 eV": 34, "1.25 eV": 34, "1.5 eV": 23, "2 eV": 12, "3 eV": 7.8, "5 eV": 6.2}, "plasmonic_quality_−ε1/ε2_at_633_nm": 0.76, "colour_CIELAB": {"L*": 79, "a*": 7, "b*": 7, "C*": 10}, "sunlight_absorbed_by_an_opaque_piece_percent": 37, "daylight_through_a_10_nm_film_percent": 37, "width_of_hyperbolic_range_eV": 0.0, "absorption_of_a_small_sphere_in_water_um2_per_um3": {"400 to 700 nm": 25, "700 to 1350 nm": 5.1}, "mean_interband_ε2_from_800_to_2500_nm": 44}, "ground_state": {"method": "r²SCAN", "program": "dft", "energy_above_hull_meV_per_atom": 75, "magnetic_order": "none"}, "notes_on_the_results": {"notes": ["The free electrons' plasma energy is 4.04 eV (4.7 across c and 2.4 along c). The plasmon is given for light polarised across c, where the crystal conducts best. That polarisation's ε₁ first rises through zero at 4.15 eV, but with an ε₂ of 5.4 that is too damped to count as a plasmon. The lowest zero that is sharp, or has little loss, is the plasmon at 14.98 eV.", "For light polarised across c, the ε₂ of the transitions between bands is already over 1 at 0.3 eV, the lowest energy that is looked at, so no onset is given. A clear window, in which it stays under 1 just above the plasmon, is looked for only where the plasmon lies under 5 eV.", "At 633 nm, by axis, ε is −7.2 + 15i across c and −15 + 9.0i along c. Depending on the polarisation, it reflects 60% across c and 78% along c, a contrast of 18 points.", "The absorption of a small sphere of it in water has no strong, clear peak between 0.5 and 5 eV, but rises to 51 μm² per μm³ by 5 eV. The sphere's plasmon needs ε₁ near −3.5 and a small ε₂.", "From 5.53 eV to 6.21 eV, ε₁ is negative for one polarisation and positive for another, and that is the widest of several such stretches. But to count as hyperbolic it has to be larger in size than ε₂ in both, and no such range is 0.05 eV wide. Within that stretch it comes nearest at 5.88 eV, where ε is 2.1 + 7.2i across c and −1.4 + 5.6i along c.", "The remaining notes are on the crystal's structure and ground state.", "The crystal lies 75 meV per atom above another structure of this formula, one from the Materials Project in space group I4/mmm."]}, "run_times": {"this_property": ["r²SCAN single point with independent-particle optics (10 atoms, 300 k-points, 75-point k-mesh for the optics, 159 bands, k·p interpolation between the k-points): 84 s on 4 vCPUs (Intel Xeon)."]}}